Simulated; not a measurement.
{"formula": "Li3Pa3HfSe8", "space_group": "R-3m", "property": "relaxed structure and formation energy", "method": {"name": "r²SCAN", "program": "dft", "known_error": "On compounds of Pa to Cm in our tests, with or without rVV10, it missed over 50 measured formation enthalpies by 0.07 to 0.08 eV per atom and 147 volumes by 2.2% on average. Its competing phases and elements may have used any of our builds. Put on one zero, their energies agreed within 0.13 meV per atom in nine of ten, but about one magnetic run in fifty ended in another state."}, "notes": ["A learned potential took the relaxation's first steps, and DFT finished it. No distortion of lower symmetry was looked for, except any that an order of spins or orbitals brings, so the crystal may be unstable against one.", "The values with spin–orbit coupling rest on a further run, with no atom moved and the spins started along c. All the others leave it out. With Pa to Cm we haven't tested the coupling's effect on the formation energy against measurement, and it can differ much between functionals and between programs.", "The hull is built from a list of measured and predicted phases of these elements, in the same method. Most of those were relaxed by a learned potential and then loosely by DFT, which in a few left the potential's cell as it was.", "In our tests the cohesive energies of 22 transition metals missed by 0.4 eV per atom on average, and a compound carries its elements' errors in proportion.", "In our tests the cohesive energies of Th to Cm missed by up to 1 eV per atom.", "A label such as Se1 counts that element's sites, in the structure's order.", "Our list of phases has no other structure of this formula, so none was compared.", "Few compounds of Pa have been made, so a missing competing phase is likelier than usual.", "A partly filled 5f shell has several states in r²SCAN, and a calculation can end in one that is up to 0.1 eV per atom above the lowest, with another gap and another ranking of the magnetic orders.", "The moments on protactinium are the spins alone, without the orbital moment, which opposes the spin and is usually as large or larger. The real moments on protactinium, and their order, may be quite different, or they may vanish.", "Protactinium has no stable isotope, so this crystal is radioactive.", "Its gap is called direct or indirect in the zone of the magnetic cell, which is twice as large as the crystal's primitive cell and folds its bands. r²SCAN puts the filled 5f levels of protactinium too high and the empty ones too low, so the real gap may be much wider than r²SCAN's.", "Its band edges weren't searched for again with spin–orbit coupling, so its gap with that may be too wide. Its two gaps alone don't show whether spin–orbit coupling has inverted the bands.", "r²SCAN can choose the wrong magnetic order, or give one to a crystal that really has none."], "structure": {"cell": {"a": 7.982, "c": 20.028}, "sites": [["Li", "9d", 0.5, 0, 0.5], ["Pa", "9e", 0.5, 0, 0], ["Hf", "3a", 0, 0, 0], ["Se", "6c", 0, 0, 0.2437], ["Se", "18h", 0.1559, 0.8441, 0.0822]], "relaxed_in": "r²SCAN", "before_relaxation": {"source": "a calculated one from the Alexandria database", "space_group": "R-3m", "cell": {"a": 7.886, "c": 20.177}, "sites": [["Li", "9d", 0.5, 0, 0.5], ["Pa", "9e", 0.5, 0, 0], ["Hf", "3a", 0, 0, 0], ["Se", "6c", 0, 0, 0.2434], ["Se", "18h", 0.1582, 0.8418, 0.0833]]}}, "values": {"formation_energy_eV_per_atom": -1.518, "energy_above_hull_meV_per_atom": 34, "cohesive_energy_eV_per_atom": 4.88, "band_gap_eV": 0.06, "gap_is_direct": false, "least_direct_gap_eV": 0.1, "density_g_per_cm3": 6.87, "volume_Å3_per_atom": 24.56, "magnetic_order": "antiferromagnetic", "kind_of_order_is_decided_in_this_method": true, "net_moment_μB_per_formula_unit": 0.0, "formation_energy_with_spin_orbit_eV_per_atom": -1.513, "band_gap_with_spin_orbit_eV": 0.06, "dimensions_of_bonding": 3, "is_polar": false, "nearest_neighbours_Å": {"Hf–Se": 2.71, "Li–Se": 2.77, "Pa–Se": 2.9}, "neighbours": {"Li": "6 Se (2 at 2.77 and 4 at 2.80 Å) [LiSe₆ octahedron, angles 84 to 96°]", "Pa": "6 Se (4 at 2.90 and 2 at 2.92 Å) [PaSe₆ octahedron, angles 86 to 94°]", "Hf": "6 Se at 2.71 Å [HfSe₆ octahedron, angles 87 to 93°]", "Se1": "3 Li at 2.77 Å and 3 Pa at 2.92 Å", "Se2": "1 Hf at 2.71 Å, 2 Li at 2.80 Å and 2 Pa at 2.90 Å"}, "shortest_distances_of_other_pairs_Å": {"Li–Li": 3.99, "Pa–Pa": 3.99, "Pa–Hf": 3.99}, "lowest_mixture_of_other_formulas": [{"formula": "Pa2Se3", "space_group": "Pnma", "share_of_atoms": 0.5, "formation_energy_eV_per_atom": -1.596, "structure_is_by_analogy": true}, {"formula": "Li2HfSe3", "space_group": "C2/m", "share_of_atoms": 0.4, "formation_energy_eV_per_atom": -1.529, "structure_is_from": "Alexandria"}, {"formula": "Li2Se", "space_group": "Fm-3m", "share_of_atoms": 0.1, "formation_energy_eV_per_atom": -1.429, "structure_is_from": "the Materials Project"}], "energy_above_that_mixture_meV_per_atom": 34}, "notes_on_the_results": {"notes": ["Through its 6 Se, Li shares edges with 4 Li, 4 Pa and 2 Hf, and corners with 6 Pa. Through its 6 Se, Pa shares edges with 4 Li, 4 Pa and 2 Hf, and corners with 6 Li. Through its 6 Se, Hf shares edges with 6 Li and 6 Pa.", "The formation energy is relative to bcc Li, tetragonal Pa, hcp Hf and trigonal Se."]}, "run_times": {"relaxation_and_ground_state": ["The learned potential PET-MAD, first guess at the structure, which DFT may not use (15 atoms): 8 s on 4 vCPUs (AMD EPYC).", "r²SCAN single point, 2 runs (15 atoms): 14 s (3×3×3 k-mesh, spin-polarised) and 28 s (5×5×5 k-mesh, light settings) on 4 vCPUs.", "r²SCAN single point, 10 runs (spin-polarised): from 11 s (15 atoms, 5×5×5 k-mesh, light settings) to 2.3 min (30 atoms, 200 k-points) on 16 vCPUs, summing to 8.3 min.", "r²SCAN relaxation (15 atoms, 5×5×5 k-mesh, spin-polarised, 6 steps): 35 s on 16 vCPUs (Intel Xeon).", "r²SCAN single point with band energies, 4 runs (30 atoms, spin-polarised): from 29 s (49 k-points, bands at 6 k-points) to 1.9 min (200 k-points, bands at 47 k-points) on 16 vCPUs (Intel Xeon), summing to 4.9 min.", "r²SCAN+SOC single point with band energies (30 atoms, 49 k-points, bands at 6 k-points): 4.1 min on 16 vCPUs (Intel Xeon).", "Together these used 4.8 vCPU-hours."]}}